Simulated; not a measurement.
{"formula": "BaMnO3", "space_group": "P6_3/mmc", "property": "relaxed structure and formation energy", "method": {"name": "r²SCAN+U (U = 1.7 eV on Mn)", "program": "dft", "known_error": "On oxides and halides with a U in our tests, it missed measured formation enthalpies by 0.03 eV per atom and volumes by 1% on average. Its competing phases and elements may have used any of our builds. Put on one zero, their energies agreed within 0.13 meV per atom in nine of ten, but about one magnetic run in fifty ended in another state."}, "notes": ["A learned potential took the relaxation's first steps, and DFT finished it. No distortion of lower symmetry was looked for, except any that an order of spins or orbitals brings, so the crystal may be unstable against one.", "The hull is built from a list of measured and predicted phases of these elements, in the same method. Most of those were relaxed by a learned potential and then loosely by DFT, which in a few left the potential's cell as it was.", "The energies of the metals with a U, and of O₂, F₂ and Cl₂, each have a shift that is fitted to measured formation enthalpies.", "A label such as Ba1 counts that element's sites, in the structure's order.", "The formation energy is relative to bcc Ba, Mn's fitted energy and O₂'s fitted energy.", "In our tests on oxides, the gap in r²SCAN with a U missed measured ones by 0.5 eV on average, and was about as often too wide as too narrow.", "r²SCAN+U can choose the wrong magnetic order, or give one to a crystal that really has none."], "caution": "Some of these results are doubtful; see the notes after them.", "structure": {"cell": {"a": 5.682, "c": 18.809}, "sites": [["Ba", "2a", 0, 0, 0], ["Ba", "2b", 0, 0, 0.25], ["Ba", "4f", "1/3", "2/3", 0.1278], ["Mn", "4f", "1/3", "2/3", 0.5531], ["Mn", "4f", "1/3", "2/3", 0.6849], ["O", "6g", 0.5, 0, 0], ["O", "6h", 0.5178, 0.0356, 0.25], ["O", "12k", 0.1866, 0.3732, 0.6205]], "relaxed_in": "r²SCAN+U (U = 1.7 eV on Mn)", "before_relaxation": {"source": "a measured one from the Crystallography Open Database", "space_group": "P6_3/mmc", "cell": {"a": 5.667, "c": 18.738}, "sites": [["Ba", "2a", 0, 0, 0], ["Ba", "2b", 0, 0, 0.25], ["Ba", "4f", "1/3", "2/3", 0.1285], ["Mn", "4f", "1/3", "2/3", 0.5517], ["Mn", "4f", "1/3", "2/3", 0.6857], ["O", "6g", 0.5, 0, 0], ["O", "6h", 0.5202, 0.0404, 0.25], ["O", "12k", 0.1874, 0.3748, 0.6197]]}}, "values": {"formation_energy_eV_per_atom": -2.54, "energy_above_hull_meV_per_atom": 0, "band_gap_eV": 2.29, "gap_is_direct": false, "least_direct_gap_eV": 2.39, "density_g_per_cm3": 6.07, "volume_Å3_per_atom": 13.15, "magnetic_order": "antiferromagnetic", "kind_of_order_is_decided_in_this_method": true, "net_moment_μB_per_formula_unit": 0.0, "dimensions_of_bonding": 3, "is_polar": false, "nearest_neighbours_Å": {"Mn–O": 1.89, "Ba–O": 2.84}, "neighbours": {"Ba1 and Ba3": "12 O at 2.84 to 2.93 Å", "Ba2": "12 O (6 at 2.85 and 6 at 3.05 Å) [BaO₁₂ anticuboctahedron]", "Mn1 and Mn2": "6 O at 1.89 to 1.92 Å [MnO₆ octahedron, angles 81 to 97°]", "O1": "2 Mn at 1.92 Å (180° apart) and 4 Ba (2 at 2.84 and 2 at 2.91 Å)", "O2 and O3": "2 Mn at 1.89 to 1.92 Å (80 to 81° apart) and 4 Ba at 2.85 to 3.05 Å"}, "shortest_distances_of_other_pairs_Å": {"Mn–Mn": 2.45, "Ba–Mn": 3.4}, "lowest_mixture_of_other_formulas": [{"formula": "Ba6Mn5O16", "space_group": "Cmce", "share_of_atoms": 0.879, "formation_energy_eV_per_atom": -2.586, "structure_is_from": "the Materials Project"}, {"formula": "BaMn8O16", "space_group": "P-1", "share_of_atoms": 0.116, "formation_energy_eV_per_atom": -2.064, "structure_is_by_analogy": true}, {"formula": "O2", "share_of_atoms": 0.005}], "energy_above_that_mixture_meV_per_atom": -26}, "measured": ["Measured at an unlisted temperature: a = 5.667 Å and c = 18.738 Å (Potoff et al., Journal of Solid State Chemistry 8, 234, 1973; COD 1525101). The relaxed volume is 0.9% larger. In the measured cell, the relaxed fractional coordinates put every atom within 0.03 Å of its measured place.", "Measured on BaMnO3 (β, hexagonal, P63/mmc): density 6.11 g/cm³ (X-ray density).", "Measured on BaMnO3 (β, hexagonal, P63/mmc): density 6.07 g/cm³ (pycnometry).", "Measured: volume 13.03 Å³/atom (diffraction)."], "notes_on_the_results": {"notes": ["Through their 12 O, Ba1 and Ba2 each share faces with 8 Ba and 6 Mn, and corners with 6 Ba and 6 Mn. Through its 12 O, Ba3 shares faces with 7 Ba and 7 Mn, and corners with 9 Ba and 3 Mn. Through its 6 O, Mn1 shares faces with 7 Ba and 1 Mn, and corners with 3 Ba and 3 Mn (Mn–O–Mn 180°). Through its 6 O, Mn2 shares faces with 6 Ba and 2 Mn, and corners with 6 Ba.", "Another structure of this formula, one from the Materials Project in space group R-3m, is level with the crystal, and has nearly the same volume.", "The relaxed crystal is itself among the listed phases, one from the Materials Project, and the Materials Project or the COD lists a sample in its space group.", "Occupations of the d shells' natural orbitals, out of 1 for each spin, with U = 1.7 eV on Mn: Mn1, majority 0.99 × 3, 0.48 × 2 and minority 0.32 × 2, 0.16, 0.15 × 2; Mn2, majority 0.99 × 2, 0.98, 0.49 × 2 and minority 0.34 × 2, 0.15, 0.14 × 2.", "The band gap is indirect, from Γ to K. The least direct gap lies at Γ."]}, "run_times": {"relaxation_and_ground_state": ["The learned potential PET-OMat, first guess at the structure, which DFT may not use (40 atoms): 10 s on 4 vCPUs (Intel Xeon).", "r²SCAN+U single point, 51 runs (spin-polarised): from 11 s (40 atoms, 32 k-points, light settings) to 45 s (40 atoms, 98 k-points) on 16 vCPUs (AMD EPYC), summing to 15 min.", "r²SCAN+U single point (40 atoms, 32 k-points, light settings): 22 s on 4 vCPUs (AMD EPYC).", "r²SCAN+U relaxation, 4 runs (40 atoms, 32 k-points, spin-polarised): from 23 s to 38 s (both of those: 6 steps) on 16 vCPUs (AMD EPYC), summing to 2.0 min.", "r²SCAN+U single point with band energies, 2 runs (40 atoms, 98 k-points, spin-polarised): 43 s (bands at 12 k-points) and 67 s (bands at 39 k-points) on 16 vCPUs (AMD EPYC).", "Together these used 5.2 vCPU-hours."]}}